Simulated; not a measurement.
{"formula": "VSF3", "space_group": "P2_1/c", "property": "Bader charges", "method": {"name": "r²SCAN+U (U = 1 eV on V), with Bader's analysis of the density", "program": "our DFT code", "known_error": "In our tests on over 100 crystals, our DFT code's and VASP's mean charges of an element differed by 0.01 e in the median, and by about 0.3 e at most, in perchlorates, where our DFT code's match a calculation with all the electrons."}, "notes": ["Sites are numbered by element in the order of the structure's list, and are given only where an element's atoms differ by 0.05 e or more.", "A Bader charge is not an oxidation state: in a salt it's usually smaller, and in an alloy it also counts how the atoms share the space.", "Our own script averages the atoms' charges, and gives any maximum of the density on a bond between two like atoms of a non-metal or metalloid to those atoms.", "The remaining notes are on the crystal's structure and ground state.", "In our tests on five chlorides and bromides, the gap in r²SCAN with a U was up to 1.5 eV too narrow. We have tested no fluoride, whose gap may be several eV too narrow.", "r²SCAN+U can choose the wrong magnetic order, or give one to a crystal that really has none."], "caution": "The crystal's structure or ground state is in some doubt; see the notes after the results.", "values": {"mean_charges_e": {"V": 2.06, "S": 0.07, "F": -0.71}, "charges_of_unlike_sites_e": {"F1": -0.73, "F2": -0.74, "F3": -0.66}, "mean_basin_volumes_Å3": {"V": 8.5, "S": 22.4, "F": 14.4}}, "structure": {"cell": {"a": 6.024, "b": 5.173, "c": 9.86, "beta": 105.87}, "sites": [["V", "4e", 0.1365, 0.1208, 0.393], ["S", "4e", 0.4147, 0.077, 0.0576], ["F", "4e", 0.0645, 0.1033, 0.7629], ["F", "4e", 0.1306, 0.6713, 0.0269], ["F", "4e", 0.3846, -0.0065, 0.3477]], "relaxed_in": "r²SCAN+U (U = 1 eV on V)", "starting_structure": "a calculated one from the Open Quantum Materials Database"}, "ground_state": {"method": "r²SCAN+U", "program": "our DFT code", "energy_above_hull_meV_per_atom": 275, "magnetic_order": "antiferromagnetic"}, "notes_on_the_results": {"notes": ["The remaining notes are on the crystal's structure and ground state.", "The crystal's relaxation moved far from the starting structure."]}, "run_times": {"this_property": ["Our DFT code, r²SCAN+U single point with Bader charges (20 atoms, 120 k-points, spin-polarised): 61 s on 16 vCPUs (AMD EPYC)."]}}